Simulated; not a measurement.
{"formula": "RbPbVO4", "space_group": "P2_1/m", "property": "relaxed structure and formation energy", "method": {"name": "r²SCAN", "program": "dft", "known_error": "On oxides and halides in our tests, it missed measured formation enthalpies by 0.07 eV per atom and volumes by 1% on average. Its competing phases and elements may have used any of our builds. Put on one zero, their energies agreed within 0.13 meV per atom in nine of ten, but about one magnetic run in fifty ended in another state."}, "notes": ["A learned potential took the relaxation's first steps, and DFT finished it. No distortion of lower symmetry was looked for, except any that an order of spins or orbitals brings, so the crystal may be unstable against one.", "The values with spin–orbit coupling rest on a further run, with no atom moved. All the others leave it out. In our tests on four compounds of Pb, formation energies lay 0.12 eV per atom below measured enthalpies on average without the coupling, and 0.03 below with it.", "The hull is built from a list of measured and predicted phases of these elements, in the same method. Most of those were relaxed by a learned potential and then loosely by DFT, which in a few left the potential's cell as it was.", "In our tests the cohesive energies of 22 transition metals missed by 0.4 eV per atom on average, and a compound carries its elements' errors in proportion.", "Without spin–orbit coupling, which lowers free atoms of Tl, Pb, Bi and Po, the cohesive energy is too high.", "A label such as O1 counts that element's sites, in the structure's order.", "The formation energy is relative to bcc Rb, fcc Pb, bcc V and O₂ molecules.", "Our list of phases has no other structure of this formula, so none was compared.", "In a chromate or an alkali metal's vanadate, the gap in r²SCAN can be too wide, as four were by 15 to 23% in our tests.", "With spin–orbit coupling a gap in r²SCAN is usually too narrow, so it needn't be nearer the real one than the gap without."], "values": {"formation_energy_eV_per_atom": -2.196, "energy_above_hull_meV_per_atom": 11, "cohesive_energy_eV_per_atom": 5.0, "band_gap_eV": 3.83, "gap_is_direct": false, "least_direct_gap_eV": 3.96, "density_g_per_cm3": 4.94, "volume_Å3_per_atom": 19.58, "magnetic_order": "none", "formation_energy_with_spin_orbit_eV_per_atom": -2.154, "band_gap_with_spin_orbit_eV": 3.62, "least_direct_gap_with_spin_orbit_eV": 3.76, "dimensions_of_bonding": 3, "is_polar": false, "nearest_neighbours_Å": {"V–O": 1.68, "Pb–O": 2.3, "Rb–O": 2.94}, "neighbours": {"Rb": "8 O at 2.94 to 3.22 Å", "Pb": "4 O (2 at 2.30, 1 at 2.35 and 1 at 2.82 Å) [PbO₄, all to one side, with angles of 63, 88 and 129°; 2 more O at 3.11 Å]", "V": "4 O (1 at 1.68, 1 at 1.72 and 2 at 1.73 Å) [VO₄ tetrahedron]", "O1": "1 V at 1.68 Å, 1 Pb at 2.82 Å and 3 Rb (1 at 2.94 and 2 at 3.14 Å)", "O2": "1 V at 1.72 Å, 1 Pb at 2.35 Å (V–O–Pb 103°) and 1 Rb at 3.01 Å", "O3": "1 V at 1.73 Å, 1 Pb at 2.30 Å (V–O–Pb 115°) and 2 Rb at 3.00 and 3.22 Å"}, "shortest_distances_of_other_pairs_Å": {"Pb–V": 3.2, "Rb–V": 3.67, "Rb–Pb": 3.76}, "lowest_mixture_of_other_formulas": [{"formula": "RbPb4V3O12", "space_group": "P6_3", "share_of_atoms": 0.571, "formation_energy_eV_per_atom": -2.14, "structure_is_by_analogy": true}, {"formula": "Rb4V2O7", "space_group": "C2/m", "share_of_atoms": 0.371, "formation_energy_eV_per_atom": -2.46, "structure_is_by_analogy": true}, {"formula": "PbO", "space_group": "P4/nmm", "share_of_atoms": 0.057, "formation_energy_eV_per_atom": -1.248, "structure_is_from": "the Materials Project"}], "energy_above_that_mixture_meV_per_atom": 11}, "structure": {"cell": {"a": 6.451, "b": 5.999, "c": 7.484, "beta": 108.81}, "sites": [["Rb", "2e", 0.2128, 0.25, 0.455], ["Pb", "2e", 0.2828, 0.25, 0.9757], ["V", "2e", 0.7595, 0.25, 0.8192], ["O", "2e", 0.8963, 0.25, 0.6628], ["O", "2e", 0.9503, 0.25, 0.041], ["O", "4f", 0.4058, 0.516, 0.2075]], "relaxed_in": "r²SCAN", "before_relaxation": {"source": "a calculated one from the Alexandria database", "space_group": "P2_1/m", "cell": {"a": 6.48, "b": 6.152, "c": 7.605, "beta": 107.91}, "sites": [["Rb", "2e", 0.2091, 0.25, 0.4486], ["Pb", "2e", 0.285, 0.25, 0.9741], ["V", "2e", 0.7612, 0.25, 0.824], ["O", "2e", 0.9048, 0.25, 0.6681], ["O", "2e", 0.9502, 0.25, 0.0447], ["O", "4f", 0.4071, 0.5183, 0.2022]]}}, "notes_on_the_results": {"notes": ["Through its 4 O, Pb shares an edge with 1 V, and corners with 2 V. Through its 4 O, V shares an edge with 1 Pb, and corners with 2 Pb. That count leaves out Rb.", "No moments survive from a start with parallel spins.", "The band gap is indirect, from the zone-boundary point k = (0.5, 0.5, 0) to the zone-boundary point k = (0.5, 0, −0.5). The least direct gap lies at a point near k = (0.52, 0.22, −0.27). Here k is in the reciprocal axes of the conventional cell."]}, "run_times": {"relaxation_and_ground_state": ["The learned potential PET-OMat, first guess at the structure, which DFT may not use (14 atoms): 16 s on 4 vCPUs (AMD EPYC).", "r²SCAN single point, 3 runs (14 atoms): from 7 s (24 k-points) to 18 s (36 k-points, spin-polarised) on 4 vCPUs (Intel Xeon), summing to 42 s.", "r²SCAN relaxation (14 atoms, 36 k-points, 7 steps): 10 s on 16 vCPUs (Intel Xeon).", "r²SCAN single point with band energies (14 atoms, 36 k-points, bands at 100 k-points): 5 s on 16 vCPUs (AMD EPYC).", "r²SCAN single point with band energies, 2 runs (14 atoms, 36 k-points): 11 s (bands at 25 k-points) and 14 s (bands at 44 k-points) on 4 vCPUs (Intel Xeon).", "r²SCAN+SOC single point with band energies, 2 runs (14 atoms, 24 k-points): 9 s (bands at 14 k-points) and 15 s (with a search for the band edges over many further k-points) on 16 vCPUs (Intel Xeon).", "Together these used 16 vCPU-minutes."]}}